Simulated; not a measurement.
{"formula": "Ag2Sc2ZrS6", "space_group": "P-31m", "property": "Bader charges", "method": {"name": "r²SCAN, with Bader's analysis of the density", "program": "our DFT code", "known_error": "In our tests on over 100 crystals, our DFT code's and VASP's mean charges of an element differed by 0.01 e in the median, and by about 0.3 e at most, in perchlorates, where our DFT code's match a calculation with all the electrons."}, "notes": ["A Bader charge is not an oxidation state: in a salt it's usually smaller, and in an alloy it also counts how the atoms share the space.", "Our own script averages the atoms' charges, and gives any maximum of the density on a bond between two like atoms of a non-metal or metalloid to those atoms.", "The remaining notes are on the crystal's structure and ground state.", "r²SCAN puts Cu's and Ag's filled d levels too high, so such a compound's gap is typically 0.6 to 1.1 eV too narrow, and can close."], "structure": {"cell": {"a": 6.403, "c": 6.392}, "sites": [["Ag", "2c", "1/3", "2/3", 0], ["Sc", "2d", "1/3", "2/3", 0.5], ["Zr", "1b", 0, 0, 0.5], ["S", "6k", 0.3311, 0, 0.2726]], "relaxed_in": "r²SCAN", "starting_structure": "a calculated one from the Alexandria database"}, "values": {"mean_charges_e": {"Ag": 0.52, "Sc": 1.85, "Zr": 2.19, "S": -1.15}, "mean_basin_volumes_Å3": {"Ag": 18.5, "Sc": 9.8, "Zr": 12.5, "S": 26.3}}, "ground_state": {"method": "r²SCAN", "program": "our DFT code", "energy_above_hull_meV_per_atom": 19, "magnetic_order": "none"}, "run_times": {"this_property": ["Our DFT code, r²SCAN single point with Bader charges (11 atoms, 192 k-points): 18 s on 4 vCPUs (AMD EPYC)."]}}